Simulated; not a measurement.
{"material": "ZrSe₃ on InSe", "family": "stacked monolayers of unlike semiconductors", "design": {"first": "InSe", "second": "ZrSe3"}, "what": "The band offsets of one monolayer on another. The barrier for an electron is the second sheet's conduction edge less the first's, and for a hole the first's valence edge less the second's. Where a sheet's two faces are of different elements, the one named last faces the other sheet. A polar sheet's free structure may be given either way up. No sheet's stability was tested. Structures are Cartesian, in Å.", "method": "Each free sheet is relaxed in r²SCAN+rVV10 within its structure type, after a rough relaxation in PBEsol. Its band edges against the vacuum are HSE06's, with r²SCAN's shift by spin–orbit coupling. A slightly strained common cell, relaxed in r²SCAN+rVV10, adds the dipole that joining makes. It stands for a twisted or incommensurate stack, on which the spacing and binding depend. The sheets' mixing of states and screening of each other are left out, as are excitons, and an alloy is one ordered cell. All is in VASP, without spin polarisation.", "check_against_measurements": {"summary": "No barrier for electrons was scored against a measurement in this family. Five between dichalcogenides of Mo, W or Pt were missed by 0.07 eV on average (Baranowski 2017, Li 2021, Catanzaro 2023, Zhao 2024, Zhang 2025). The one that was found for another sheet, from MoS₂ into BN, is converted from two measurements for holes that disagree (Xing 2020, Huberich 2026), and the calculation is 1.3 eV under their mean. The barrier for holes failed its check, mostly through doubtful measurements that it missed by up to 2.8 eV, as from WSe₂ into SnS₂ (Zribi 2019). It was 0.4 to 0.5 eV too small into BN from three dichalcogenides (Ulstrup 2019, Sushko 2020, Magorrian 2022), and 0.4 too large from MoSe₂ into PbI₂ (Xiao 2020). From WS₂ into GaS it is 0.97 eV, against 0.58 for stoichiometric GaS and 0.92 for a sulphur-poor film (Lu 2021). The least change below is a guess from those misses. No binding energy was checked.", "properties": {"barrier for electrons": {"bar": "unchecked", "least_change_taken_as_resolved": "0.6 eV"}}, "failed": {"barrier for holes": "an error in a change of 1.12 eV, against a bar of 0.35 and 1.07 for predicting no change, mostly through three doubtful measurements among nine"}}, "caution": "Some of these results are doubtful; see the notes after them.", "first": {"name": "InSe", "formula": "InSe", "structure_type": "like GaSe, with pairs of bonded cations", "edges_against_the_facing_vacuum_eV": {"r2SCAN": {"valence": -6.247, "conduction": -4.191}, "HSE06": {"valence": -6.51, "conduction": -4.098}, "HSE06_with_spin_orbit_shift": {"valence": -6.481, "conduction": -4.092}}, "edges_in_this_cell's_zone": ["0.26 Å⁻¹ from Γ", "Γ"], "gap_eV": 2.388, "least_direct_gap_eV": 2.426, "vacuum_rise_from_far_to_facing_side_eV": 0.0, "before_relaxing": {"symbols": ["Se", "In", "In", "Se"], "cell": [[4.0348, 0.0, 0.0], [-2.0174, 3.494239, 0.0], [0.0, 0.0, 19.238218]], "positions": [[0.0, 2.329493, 7.0], [0.0, 0.0, 8.199109], [0.0, 0.0, 11.039109], [0.0, 2.329493, 12.238218]]}, "relaxed": {"symbols": ["Se", "In", "In", "Se"], "cell": [[4.011502, 0.0, 0.0], [-2.005751, 3.474063, 0.0], [0.0, 0.0, 19.338105]], "positions": [[-0.0, 2.316042, 7.0], [-0.0, 0.0, 8.276036], [-0.0, 0.0, 11.062069], [-0.0, 2.316042, 12.338105]]}}, "second": {"name": "ZrSe3", "formula": "ZrSe3", "structure_type": "chains of trigonal prisms, like ZrSe₃", "edges_against_the_facing_vacuum_eV": {"r2SCAN": {"valence": -5.631, "conduction": -4.781}, "HSE06": {"valence": -5.872, "conduction": -4.564}, "HSE06_with_spin_orbit_shift": {"valence": -5.779, "conduction": -4.558}}, "edges_in_this_cell's_zone": ["Γ", "0.58 Å⁻¹ from Γ"], "gap_eV": 1.222, "least_direct_gap_eV": 1.316, "vacuum_rise_from_far_to_facing_side_eV": 0.0, "before_relaxing": {"symbols": ["Zr", "Se", "Se", "Se", "Zr", "Se", "Se", "Se"], "cell": [[3.77, 0.0, 0.0], [0.0, 5.41, 0.0], [0.0, 0.0, 20.20238]], "positions": [[2.8275, 0.740069, 8.630233], [0.9425, 1.890623, 7.0], [2.8275, 3.430398, 9.604625], [0.9425, 4.950692, 7.056215], [0.9425, 3.436459, 11.572147], [0.9425, 0.74613, 10.597755], [2.8275, 2.285904, 13.20238], [2.8275, 4.635835, 13.146165]]}, "relaxed": {"symbols": ["Zr", "Se", "Se", "Se", "Zr", "Se", "Se", "Se"], "cell": [[3.763781, 0.0, 0.0], [0.0, 5.453173, 0.0], [0.0, 0.0, 20.240007]], "positions": [[2.822836, 0.739144, 8.64573], [0.940945, 1.901928, 7.0], [2.822836, 3.465939, 9.609542], [0.940945, 5.005818, 7.026639], [0.940945, 3.470714, 11.594277], [0.940945, 0.743919, 10.630465], [2.822836, 2.307929, 13.240007], [2.822836, 4.657212, 13.213368]]}}, "alignment": "type I, with both carriers lowest in ZrSe₃", "barriers_from_first_into_second_eV": {"electron": -0.479, "hole": -0.688}, "stack": {"principal_strains": [[0.0139, 0.0119], [-0.0115, -0.0133]], "spacing_A": 3.513, "rigid_binding_meV_per_A2": 13.93, "rise_of_second_sheet_by_the_dipole_eV": -0.013, "before_relaxing": {"symbols": ["Se", "In", "In", "Se", "Se", "In", "In", "Se", "Se", "In", "In", "Se", "Se", "In", "In", "Se", "Se", "In", "In", "Se", "Se", "In", "In", "Se", "Se", "In", "In", "Se", "Se", "In", "In", "Se", "Se", "In", "In", "Se", "Se", "In", "In", "Se", "Se", "In", "In", "Se", "Se", "In", "In", "Se", "Se", "In", "In", "Se", "Se", "In", "In", "Se", "Zr", "Se", "Se", "Se", "Zr", "Se", "Se", "Se", "Zr", "Se", "Se", "Se", "Zr", "Se", "Se", "Se", "Zr", "Se", "Se", "Se", "Zr", "Se", "Se", "Se", "Zr", "Se", "Se", "Se", "Zr", "Se", "Se", "Se", "Zr", "Se", "Se", "Se", "Zr", "Se", "Se", "Se", "Zr", "Se", "Se", "Se", "Zr", "Se", "Se", "Se", "Zr", "Se", "Se", "Se", "Zr", "Se", "Se", "Se", "Zr", "Se", "Se", "Se", "Zr", "Se", "Se", "Se", "Zr", "Se", "Se", "Se", "Zr", "Se", "Se", "Se", "Zr", "Se", "Se", "Se", "Zr", "Se", "Se", "Se"], "cell": [[10.760888, 0.0, 0.0], [1e-06, 18.602236, 0.0], [0.0, 0.0, 28.854112]], "positions": [[6.917714, 13.730222, 7.0], [7.686349, 15.944774, 8.276036], [7.686349, 15.944774, 11.062069], [6.917714, 13.730222, 12.338105], [7.686349, 9.744028, 7.0], [8.454984, 11.95858, 8.276036], [8.454984, 11.95858, 11.062069], [7.686349, 9.744028, 12.338105], [8.454984, 5.757835, 7.0], [9.223619, 7.972387, 8.276036], [9.223619, 7.972387, 11.062069], [8.454984, 5.757835, 12.338105], [9.223618, 1.771642, 7.0], [9.992253, 3.986193, 8.276036], [9.992253, 3.986193, 11.062069], [9.223618, 1.771642, 12.338105], [3.07454, 15.058953, 7.0], [3.843175, 17.273505, 8.276036], [3.843175, 17.273505, 11.062069], [3.07454, 15.058953, 12.338105], [3.843175, 11.072759, 7.0], [4.61181, 13.287311, 8.276036], [4.61181, 13.287311, 11.062069], [3.843175, 11.072759, 12.338105], [4.611809, 7.086566, 7.0], [5.380444, 9.301118, 8.276036], [5.380444, 9.301118, 11.062069], [4.611809, 7.086566, 12.338105], [5.380444, 3.100373, 7.0], [6.149079, 5.314925, 8.276036], [6.149079, 5.314925, 11.062069], [5.380444, 3.100373, 12.338105], [6.149079, 17.716415, 7.0], [6.917714, 1.328731, 8.276036], [6.917714, 1.328731, 11.062069], [6.149079, 17.716415, 12.338105], [0.0, 12.401491, 7.0], [0.768635, 14.616043, 8.276036], [0.768635, 14.616043, 11.062069], [0.0, 12.401491, 12.338105], [0.768635, 8.415297, 7.0], [1.53727, 10.629849, 8.276036], [1.53727, 10.629849, 11.062069], [0.768635, 8.415297, 12.338105], [1.53727, 4.429104, 7.0], [2.305905, 6.643656, 8.276036], [2.305905, 6.643656, 11.062069], [1.53727, 4.429104, 12.338105], [2.305905, 0.44291, 7.0], [3.07454, 2.657462, 8.276036], [3.07454, 2.657462, 11.062069], [2.305905, 0.44291, 12.338105], [9.992254, 16.387684, 7.0], [0.0, 0.0, 8.276036], [0.0, 0.0, 11.062069], [9.992254, 16.387684, 12.338105], [1.039286, 12.261453, 20.208382], [2.186562, 14.121677, 21.854112], [3.729714, 12.261453, 19.24457], [5.249056, 14.121677, 21.827473], [3.734426, 14.121677, 17.259835], [1.043998, 14.121677, 18.223647], [2.587149, 12.261453, 15.614105], [4.905099, 12.261453, 15.640744], [6.41973, 12.261453, 20.208382], [7.567006, 14.121677, 21.854112], [9.110158, 12.261453, 19.24457], [10.6295, 14.121677, 21.827473], [9.11487, 14.121677, 17.259835], [6.424442, 14.121677, 18.223647], [7.967593, 12.261453, 15.614105], [10.285543, 12.261453, 15.640744], [1.039286, 8.541006, 20.208382], [2.186562, 10.40123, 21.854112], [3.729714, 8.541006, 19.24457], [5.249056, 10.40123, 21.827473], [3.734425, 10.40123, 17.259835], [1.043998, 10.40123, 18.223647], [2.587148, 8.541006, 15.614105], [4.905099, 8.541006, 15.640744], [6.41973, 8.541006, 20.208382], [7.567006, 10.40123, 21.854112], [9.110158, 8.541006, 19.24457], [10.6295, 10.40123, 21.827473], [9.114869, 10.40123, 17.259835], [6.424442, 10.40123, 18.223647], [7.967592, 8.541006, 15.614105], [10.285543, 8.541006, 15.640744], [1.039286, 4.820559, 20.208382], [2.186562, 6.680783, 21.854112], [3.729714, 4.820559, 19.24457], [5.249056, 6.680783, 21.827473], [3.734425, 6.680783, 17.259835], [1.043998, 6.680783, 18.223647], [2.587148, 4.820559, 15.614105], [4.905099, 4.820559, 15.640744], [6.41973, 4.820559, 20.208382], [7.567006, 6.680783, 21.854112], [9.110158, 4.820559, 19.24457], [10.6295, 6.680783, 21.827473], [9.114869, 6.680783, 17.259835], [6.424442, 6.680783, 18.223647], [7.967592, 4.820559, 15.614105], [10.285543, 4.820559, 15.640744], [1.039286, 1.100112, 20.208382], [2.186562, 2.960336, 21.854112], [3.729714, 1.100112, 19.24457], [5.249055, 2.960336, 21.827473], [3.734425, 2.960336, 17.259835], [1.043997, 2.960336, 18.223647], [2.587148, 1.100112, 15.614105], [4.905099, 1.100112, 15.640744], [6.41973, 1.100112, 20.208382], [7.567006, 2.960336, 21.854112], [9.110158, 1.100112, 19.24457], [10.6295, 2.960336, 21.827473], [9.114869, 2.960336, 17.259835], [6.424441, 2.960336, 18.223647], [7.967592, 1.100112, 15.614105], [10.285543, 1.100112, 15.640744], [1.039287, 15.9819, 20.208382], [2.186563, 17.842124, 21.854112], [3.729714, 15.9819, 19.24457], [5.249056, 17.842124, 21.827473], [3.734426, 17.842124, 17.259835], [1.043998, 17.842124, 18.223647], [2.587149, 15.9819, 15.614105], [4.905099, 15.9819, 15.640744], [6.419731, 15.9819, 20.208382], [7.567007, 17.842124, 21.854112], [9.110158, 15.9819, 19.24457], [10.6295, 17.842124, 21.827473], [9.11487, 17.842124, 17.259835], [6.424442, 17.842124, 18.223647], [7.967593, 15.9819, 15.614105], [10.285543, 15.9819, 15.640744]]}, "relaxed": {"symbols": ["Se", "In", "In", "Se", "Se", "In", "In", "Se", "Se", "In", "In", "Se", "Se", "In", "In", "Se", "Se", "In", "In", "Se", "Se", "In", "In", "Se", "Se", "In", "In", "Se", "Se", "In", "In", "Se", "Se", "In", "In", "Se", "Se", "In", "In", "Se", "Se", "In", "In", "Se", "Se", "In", "In", "Se", "Se", "In", "In", "Se", "Se", "In", "In", "Se", "Zr", "Se", "Se", "Se", "Zr", "Se", "Se", "Se", "Zr", "Se", "Se", "Se", "Zr", "Se", "Se", "Se", "Zr", "Se", "Se", "Se", "Zr", "Se", "Se", "Se", "Zr", "Se", "Se", "Se", "Zr", "Se", "Se", "Se", "Zr", "Se", "Se", "Se", "Zr", "Se", "Se", "Se", "Zr", "Se", "Se", "Se", "Zr", "Se", "Se", "Se", "Zr", "Se", "Se", "Se", "Zr", "Se", "Se", "Se", "Zr", "Se", "Se", "Se", "Zr", "Se", "Se", "Se", "Zr", "Se", "Se", "Se", "Zr", "Se", "Se", "Se", "Zr", "Se", "Se", "Se", "Zr", "Se", "Se", "Se"], "cell": [[10.760888, 0.0, 0.0], [1e-06, 18.602236, 0.0], [0.0, 0.0, 29.074979]], "positions": [[6.91617, 13.732052, 7.000443], [7.68462, 15.946354, 8.253925], [7.675033, 15.945855, 11.047582], [6.915307, 13.734288, 12.309919], [7.684321, 9.746879, 7.001553], [8.453848, 11.961955, 8.25366], [8.447198, 11.963881, 11.045064], [7.686414, 9.75088, 12.296708], [8.452443, 5.760697, 7.000955], [9.222935, 7.975349, 8.252491], [9.225207, 7.97767, 11.041669], [8.457519, 5.766125, 12.288103], [9.220469, 1.773179, 7.000056], [9.991049, 3.988592, 8.25036], [9.992906, 3.99065, 11.038112], [9.222848, 1.779003, 12.281723], [3.075027, 15.059104, 7.001552], [3.845001, 17.273923, 8.253323], [3.853744, 17.269378, 11.046726], [3.07668, 15.045629, 12.289308], [3.843269, 11.072762, 7.000684], [4.612713, 13.287043, 8.253754], [4.619139, 13.281829, 11.047476], [3.842751, 11.061929, 12.29954], [4.611662, 7.086954, 7.001456], [5.380401, 9.301523, 8.25472], [5.380328, 9.297755, 11.04952], [4.608924, 7.078762, 12.304664], [5.380149, 3.101617, 7.001545], [6.149104, 5.316018, 8.255351], [6.147012, 5.312863, 11.050816], [5.38192, 3.096417, 12.310395], [6.148631, 17.717936, 7.0], [6.916969, 1.329885, 8.255342], [6.911713, 1.326782, 11.049529], [6.149885, 17.716841, 12.316097], [10.759285, 12.402213, 7.001889], [0.768827, 14.618543, 8.249552], [0.773784, 14.617828, 11.038123], [0.001926, 12.402147, 12.277951], [0.767754, 8.415372, 7.000923], [1.537967, 10.630939, 8.251696], [1.54358, 10.626753, 11.041428], [0.76991, 8.41082, 12.287729], [1.536463, 4.429206, 7.001771], [2.306339, 6.644731, 8.252331], [2.309911, 6.641332, 11.043342], [1.532108, 4.420917, 12.286914], [2.30592, 0.443262, 7.002797], [3.075891, 2.659246, 8.253195], [3.081595, 2.65626, 11.046471], [2.303472, 0.430685, 12.282807], [9.989323, 16.388516, 7.001237], [10.759726, 0.002737, 8.248736], [10.759242, 0.004171, 11.035577], [9.989723, 16.392595, 12.27561], [1.040339, 12.26425, 20.42277], [2.202957, 14.124966, 22.07469], [3.729406, 12.263462, 19.446685], [5.237369, 14.123425, 22.053931], [3.732596, 14.126245, 17.44433], [1.042875, 14.12346, 18.422853], [2.569471, 12.270606, 15.775811], [4.916291, 12.266346, 15.812471], [6.420564, 12.264876, 20.423021], [7.582824, 14.124953, 22.074796], [9.108202, 12.261554, 19.453325], [10.618348, 14.123281, 22.053754], [9.103743, 14.118805, 17.453136], [6.421412, 14.12396, 18.41999], [7.956413, 12.253967, 15.774577], [10.301966, 12.256761, 15.861273], [1.042293, 8.540846, 20.418213], [2.204204, 10.402651, 22.073424], [3.730434, 8.543786, 19.443797], [5.238612, 10.400626, 22.050746], [3.729885, 10.407687, 17.441179], [1.042557, 10.403255, 18.420805], [2.575372, 8.541456, 15.778262], [4.92095, 8.554477, 15.814728], [6.42234, 8.541118, 20.418022], [7.583908, 10.40226, 22.073276], [9.111619, 8.537997, 19.449417], [10.619789, 10.400443, 22.050923], [9.104711, 10.398188, 17.453335], [6.420226, 10.405277, 18.420902], [7.945469, 8.521264, 15.805374], [10.291655, 8.544948, 15.823126], [1.039954, 4.817505, 20.423403], [2.203769, 6.679341, 22.073239], [3.730824, 4.821608, 19.450557], [5.238791, 6.681501, 22.050335], [3.737852, 6.685056, 17.446183], [1.043863, 6.677384, 18.420287], [2.570384, 4.824986, 15.816086], [4.9168, 4.828674, 15.805157], [6.420079, 4.816984, 20.423379], [7.583871, 6.679116, 22.073012], [9.111786, 4.816667, 19.450672], [10.619544, 6.681557, 22.050712], [9.11539, 6.673109, 17.450687], [6.423589, 6.677081, 18.422094], [7.942923, 4.805931, 15.815959], [10.289706, 4.819963, 15.794343], [1.039992, 1.099047, 20.420786], [2.203121, 2.957203, 22.074862], [3.732656, 1.099979, 19.449662], [5.238161, 2.958238, 22.053716], [3.745386, 2.964571, 17.452573], [1.0447, 2.959336, 18.421444], [2.564526, 1.116047, 15.8345], [4.910843, 1.096889, 15.791783], [6.42075, 1.097784, 20.42101], [7.583543, 2.956722, 22.074979], [9.111075, 1.098558, 19.447863], [10.618491, 2.958445, 22.053901], [9.11868, 2.954344, 17.447045], [6.426173, 2.957628, 18.421846], [7.949951, 1.097733, 15.794338], [10.296746, 1.091349, 15.81102], [1.0401, 15.983589, 20.421084], [2.20438, 17.842315, 22.074476], [3.731689, 15.982178, 19.447017], [5.239732, 17.841912, 22.054009], [3.742527, 17.845147, 17.449155], [1.04467, 17.842482, 18.421514], [2.566075, 15.998383, 15.807978], [4.912619, 15.975742, 15.797583], [6.420452, 15.983008, 20.420279], [7.58477, 17.841922, 22.074712], [9.10955, 15.982636, 19.450004], [10.620147, 17.842171, 22.053831], [9.112818, 17.839145, 17.448211], [6.425393, 17.841913, 18.418422], [7.958803, 15.982667, 15.769553], [10.303922, 15.969682, 15.852213]]}}, "notes_on_the_results": {"warnings": ["One barrier is too near zero for this method to settle the type of alignment."]}, "run_times": ["r²SCAN+rVV10 relaxation of a free sheet in VASP, on 8×8 k-points (4 atoms): 367 s on 16 vCPUs (AMD EPYC).", "r²SCAN and HSE06 bands of a free sheet in VASP, on 12×12 k-points (4 atoms): 353 s on 16 vCPUs (AMD EPYC).", "r²SCAN bands of a free sheet with spin–orbit coupling in VASP, on 24×24 k-points (4 atoms): 667 s on 16 vCPUs (AMD EPYC).", "r²SCAN+rVV10 relaxation of a free sheet in VASP, on 9×6 k-points (8 atoms): 1,345 s on 16 vCPUs (Intel Xeon).", "r²SCAN and HSE06 bands of a free sheet in VASP, on 12×10 k-points (8 atoms): 1,225 s on 60 vCPUs (Intel Xeon).", "r²SCAN bands of a free sheet with spin–orbit coupling in VASP, on 12×10 k-points (8 atoms): 183 s on 60 vCPUs (Intel Xeon).", "r²SCAN+rVV10 search for the stack's spacing in VASP, on 2×2 k-points (136 atoms): 7,286 s on 60 vCPUs (AMD EPYC).", "r²SCAN+rVV10 relaxation of the stack in VASP, on 2×2 k-points, 2 runs (136 atoms): 5,763 to 8,164 s each on 60 vCPUs (AMD EPYC).", "r²SCAN+rVV10 energy and dipole of the stack in VASP, on 2×2 k-points (136 atoms): 2,954 s on 60 vCPUs (AMD EPYC).", "r²SCAN+rVV10 energy and dipole of the stack's lower sheet in VASP, on 2×2 k-points (56 atoms): 800 s on 60 vCPUs (Intel Xeon).", "r²SCAN+rVV10 energy and dipole of the stack's upper sheet in VASP, on 2×2 k-points (80 atoms): 1,604 s on 60 vCPUs (AMD EPYC)."]}